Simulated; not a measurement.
{"formula": "KBr", "space_group": "Fm-3m", "property": "the gap, split-off energies, and Rashba and valley splittings of an insulator", "method": {"name": "a study of the band edges with spin–orbit coupling, starting from the crystal as relaxed in r²SCAN+rVV10", "program": "dft", "settings": {"functional": "r2SCAN"}, "run_in": "r²SCAN with spin–orbit coupling", "as_run": ["The DFT code calculated the crystal again in r²SCAN with spin–orbit coupling, self-consistently and with no atom moved."], "in_general": "The DFT code finds the band edges self-consistently with spin–orbit coupling, on the ground state's structure. A Rashba or other linear coefficient is half the slope at which the spins' branches part, from where time reversal joins them. In r²SCAN, split-off energies lie typically 5% under the measurements in Carrier and Wei (arXiv:cond-mat/0403409). One giant Rashba splitting matches Sakano's photoemission (arXiv:1205.3005). The gaps are too narrow. The DFT code gives the levels and spins. Our own scripts take their differences and slopes, and take the crystal field out of a split-off energy by Hopfield's model."}, "notes": ["The DFT code calculated the crystal again in r²SCAN with spin–orbit coupling, self-consistently and with no atom moved.", "The crystal has an inversion, which with time reversal keeps every level twofold, so no band's spins are split."], "values": {"band_gap_with_spin–orbit_coupling_in_r²SCAN_in_eV": 5.0, "split-off_energy_of_the_valence_edge_in_r²SCAN_in_eV": 0.49, "spin_splitting_at_the_valence_edge_in_r²SCAN_in_meV": 0, "linear_coefficient_of_the_valence_edge's_spin_splitting_in_r²SCAN_in_eV_Å": 0, "share_of_Rashba's_pattern_in_the_valence_edge's_spins_in_r²SCAN_in_%": 0, "share_of_the_valence_edge's_spins_on_one_axis_in_r²SCAN_in_%": null, "overall_share_of_the_valence_edge's_spins_on_one_axis_in_r²SCAN_in_%": null, "split-off_energy_of_the_conduction_edge_in_r²SCAN_in_eV": null, "spin_splitting_at_the_conduction_edge_in_r²SCAN_in_meV": 0, "linear_coefficient_of_the_conduction_edge's_spin_splitting_in_r²SCAN_in_eV_Å": 0, "share_of_Rashba's_pattern_in_the_conduction_edge's_spins_in_r²SCAN_in_%": 0, "share_of_the_conduction_edge's_spins_on_one_axis_in_r²SCAN_in_%": null, "overall_share_of_the_conduction_edge's_spins_on_one_axis_in_r²SCAN_in_%": null, "valley_splitting_of_the_valence_edge_in_r²SCAN_in_meV": 0}, "structure": {"cell": {"a": 6.54}, "sites": [["K", "4a", 0, 0, 0], ["Br", "4b", 0.5, 0.5, 0.5]], "relaxed_in": "r²SCAN+rVV10", "starting_structure": "a measured one from the Crystallography Open Database"}, "notes_on_the_results": {"notes": ["Band gap with the coupling: 5.00 eV, direct, at Γ, against 5.16 eV without it.", "Without the coupling, the valence edge at Γ is a threefold level. With it, the edge there is fourfold, counting spins, and a twofold level lies 490 meV lower, which is the split-off energy.", "Without the coupling, the conduction edge isn't a threefold level that lies clear of the other bands, so it gets no split-off energy."]}, "run_times": {"this_calculation": ["r²SCAN single point, 2 runs (2 atoms): 1 s (5×5×5 k-mesh) and 2 s (8×8×8 k-mesh) on 4 vCPUs (Intel Xeon).", "r²SCAN single point with band energies, 2 runs (2 atoms, 5×5×5 k-mesh): 1 s (bands at 47 k-points) and 1 s (bands at 2 k-points) on 4 vCPUs (Intel Xeon).", "r²SCAN+SOC single point with band energies (2 atoms, 5×5×5 k-mesh, with a search for the band edges over many further k-points): 3 s on 4 vCPUs (Intel Xeon).", "Together these used 32 vCPU-seconds."]}}